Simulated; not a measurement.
{"formula": "MoN", "space_group": "P-6m2", "property": "vacancy", "of": {"defect": "Mo vacancy", "charge": 0}, "method": {"name": "r²SCAN supercell, relaxed in a fixed cell", "program": "dft", "known_error": "In 25 pure metals the vacancy's energy was 0.3 eV from the measured one on average and up to 1.1 eV off; no alloy or metallic compound was checked, and of magnetic compounds only two oxides, whose O vacancies were 0.3 and 0.9 eV too high."}, "notes": ["It is in a supercell of 64 atoms that repeats every 9.5 Å."], "caution": "The crystal's structure or ground state is in some doubt; see the notes after the results.", "structure": {"cell": {"a": 2.862, "c": 2.84}, "sites": [["Mo", "1a", 0, 0, 0], ["N", "1d", "1/3", "2/3", 0.5]], "relaxed_in": "r²SCAN", "starting_structure": "a calculated one from the Open Quantum Materials Database"}, "values": {"formation_energy_with_its_atom_put_in_its_element_eV": -1.03, "the_same_with_no_atom_moved_eV": -0.47, "element_as": "bcc Mo (space group Im-3m)", "change_of_net_moment_muB": 0.0}, "ground_state": {"method": "r²SCAN", "program": "dft", "energy_above_hull_meV_per_atom": 140, "magnetic_order": "none"}, "notes_on_the_results": {"notes": ["Since its energy is below zero, the perfect crystal would give up some Mo to the element.", "Relaxing moves the nearest atoms: 6 N by 0.06 Å outwards on average.", "A learned potential (PET-OMat) gave DFT its first guess, and found no other low minimum by pushing the atoms around this vacancy.", "The remaining notes are on the crystal's structure and ground state.", "Another structure of this formula, a measured one (COD 1532798) in space group P6_3mc, lies 107 meV per atom below the crystal."]}, "run_times": {"this_property": ["The learned potential PET-OMat, relaxations of a supercell with a vacancy (63 atoms, 1 defect position): 37 s on 16 vCPUs (AMD EPYC).", "r²SCAN relaxation in a fixed cell, 2 runs (3×3×3 k-mesh): 39 s (63 atoms, 5 steps) and 53 s (64 atoms, 4 steps) on 16 vCPUs (AMD EPYC).", "r²SCAN single point, 4 runs (63 atoms): from 22 s (3×3×3 k-mesh) to 1.7 min (6×6×6 k-mesh) on 16 vCPUs (AMD EPYC), summing to 3.8 min.", "r²SCAN single point, 2 runs (2 atoms): 4 s (864 k-points) and 7 s (6,912 k-points) on 4 vCPUs (Intel Xeon 6975P-C).", "Together these used 96 vCPU-minutes.", "Its runs, timed or not, include those on the perfect crystal, but not any shared ones behind its element's energy."]}}